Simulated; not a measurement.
{"formula": "HgAsP", "space_group": "P3m1", "property": "band gap under pressure", "method": {"name": "r²SCAN+rVV10, from cells of slightly less and more volume with the shape and atoms relaxed, at 0 K", "program": "dft", "known_error": "In our tests of r²SCAN on nine mostly stiff crystals without moments, the gap's dE/d ln V was on average 1.0 eV from the measured one and its dE/dP 7 meV per GPa, though a soft crystal's error per GPa can be many times that."}, "notes": ["Its molecules, chains or layers are only weakly bound to one another, so the modulus, and any slope per GPa, is rough.", "The slopes leave out spin–orbit coupling, which can change them.", "The remaining notes are on the crystal's structure and ground state.", "Without spin–orbit coupling, a narrow gap in r²SCAN+rVV10 of a compound of Sb, Te, Hg or Tl can be too wide as well as too narrow."], "structure": {"cell": {"a": 3.414, "c": 7.417}, "sites": [["Hg", "1a", 0, 0, 0], ["As", "1b", "1/3", "2/3", 0.4239], ["P", "1c", "2/3", "1/3", 0.6001]], "relaxed_in": "r²SCAN+rVV10", "starting_structure": "a calculated one from the Alexandria database"}, "values": {"gap_slope_with_pressure_meV_per_GPa": -404, "gap_slope_with_log_volume_eV": 10.1, "least_direct_gap_slope_with_log_volume_eV": 2.12, "hydrostatic_bulk_modulus_GPa": 24.9}, "ground_state": {"method": "r²SCAN+rVV10", "program": "dft", "energy_above_hull_meV_per_atom": 66, "band_gap_eV": 0.51, "band_gap_with_spin_orbit_eV": 0.41, "magnetic_order": "none"}, "notes_on_the_results": {"notes": ["With 2% less and more volume (steps of 0.02 in ln V), and the shape and atoms relaxed, the pressure changes by +0.53 and −0.46 GPa, which is a bulk modulus of 24.9 GPa. Each 1% of volume changes a by 0.13% and c by 0.73%.", "The r²SCAN+rVV10 gap changes by −207 meV when squeezed and by +196 meV when stretched, so dE/d ln V is 10.06 eV and dE/dP is −404.2 meV per GPa.", "The least direct gap changes by −42 meV when squeezed and by +42 meV when stretched, so its dE/d ln V is 2.12 eV and its dE/dP is −85.1 meV per GPa."]}, "run_times": {"this_property": ["r²SCAN+rVV10 relaxation in a fixed cell, 5 runs (3 atoms, 605 k-points): from 11 s (1 step) to 27 s (4 steps) on 4 vCPUs (AMD EPYC), summing to 89 s.", "r²SCAN+rVV10 single point with band energies, 3 runs (3 atoms): from 9 s to 10 s (both of those: 405 k-points, bands at 53 k-points) on 4 vCPUs (AMD EPYC), summing to 28 s.", "Together these used 7.8 vCPU-minutes."]}}